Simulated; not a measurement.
{"formula": "Y6MgIn3", "space_group": "P2_1/m", "property": "magnetic ground state among collinear orders", "method": {"name": "r²SCAN", "program": "dft", "known_error": "On metals with no moment on V to Ni or in an f shell in our tests, it told rightly whether a magnet has a net moment or is an antiferromagnet in 4 of 7, gave moments to 7 of 18 that have no magnetic order, and made weak magnets' moments several times too large. Its competing phases and elements may have used any of our builds. Put on one zero, their energies agreed within 0.13 meV per atom in nine of ten, but about one magnetic run in fifty ended in another state."}, "notes": ["The moments are spins alone, and a site's is that within a sphere whose radius is about 0.4 of its atom's shortest bond.", "A label such as Y1 counts that element's sites, in the structure's order."], "caution": "Some of these results are doubtful; see the notes after them.", "values": {"magnetic_order": "antiferromagnetic", "kind_of_order_is_decided_in_this_method": false, "net_moment_μB_per_formula_unit": 0.0, "site_moments_μB": {"Y1": [0.16, -0.16], "Y2": [0.1, -0.1], "Y3": [0.26, -0.26], "Y4": [0.22, -0.22], "Y5": [0.24, -0.24], "In2": [0.07, -0.07]}, "list_of_orders": [{"order": "the ground state's order (spins opposed in none of the Y1–Y1 pairs at 3.59 Å, half of the Y5–Y5 pairs at 5.39 Å, none of the Y3–Y5 pairs at 6.27 Å and none of the Y1–Y4 pairs at 7.09 Å)", "energy_meV_per_magnetic_atom": -2.9}, {"order": "parallel spins", "energy_meV_per_magnetic_atom": 0}, {"order": "spins opposed in half of the Y5–Y5 pairs at 5.39 Å and all of the Y3–Y5 pairs at 6.27 Å (0.2 μB on only 3/4 of the Y)", "energy_meV_per_magnetic_atom": 0.5}]}, "structure": {"cell": {"a": 9.342, "b": 5.383, "c": 11.733, "beta": 108.6}, "sites": [["Y", "2e", 0.0371, 0.25, 0.4118], ["Y", "2e", 0.2491, 0.25, 0.001], ["Y", "2e", 0.3639, 0.25, 0.33], ["Y", "2e", 0.4036, 0.25, 0.6201], ["Y", "2e", 0.6583, 0.25, 0.1994], ["Y", "2e", 0.844, 0.25, 0.8228], ["Mg", "2e", 0.5427, 0.25, 0.9048], ["In", "2e", 0.1321, 0.25, 0.7165], ["In", "2e", 0.7214, 0.25, 0.5291], ["In", "2e", 0.9647, 0.25, 0.1158]], "relaxed_in": "r²SCAN", "starting_structure": "a calculated one from the Alexandria database"}, "ground_state": {"method": "r²SCAN", "program": "dft", "energy_above_hull_meV_per_atom": 71}, "notes_on_the_results": {"notes": ["By their coarse meshes of k-points, the list's energies can be several meV off.", "The magnetic order is undecided, since the lowest states are too close to rank with confidence. One of them has a net moment of 1.3 μB per formula unit, and the values are for another. Spins are parallel out to 5.28 Å, and opposed in half of the Y5–Y5 pairs at 5.39 Å and in none of the Y1–Y4 pairs at 5.99 Å. DFT often gives a metal weak moments that the real one lacks, so this one's may not be real.", "This is the lowest state found from 51 collinear starts. The list's distances and energies, per magnetic atom, are from rougher runs with fewer k-points, on the structure relaxed from parallel spins. With the full k-points, and relaxed only where that promised a gain, this state lies 2.5 meV per magnetic atom below parallel spins. Relaxing this order promised next to no gain, so its structure is the one to which the parallel start relaxed. The list leaves out further states, from +0.9 up. The atoms that count as magnetic here are 2/3 of the Y."]}}